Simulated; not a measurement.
{"formula": "Nb3Co4B7", "space_group": "Cmcm", "property": "magnetocrystalline anisotropy and orbital moments", "method": {"name": "r²SCAN with spin–orbit coupling, in the projected form, by second variation, summed by tetrahedra, without the spins' canting", "program": "dft", "known_error": "On 20 ferromagnetic metals in our tests, given their measured structures and orders, it had the measured easy direction for 16 and the anisotropy constant within a factor of two for 10, but another order can reverse its sign. r²SCAN has no unique form for spins that can tilt. On 60 random magnets with small cells, in the DFT code but with smearing, older PAW data and coarser k-meshes, the spin–orbit part in its multicollinear form, which we trust less, differed from the projected form's by a median of 21%, and had the other sign for 6."}, "notes": ["The anisotropy is for 0 K, and includes the dipolar energy. We haven't tested the orbital moments against measurements.", "An element's sites are numbered as they come in the structure.", "The remaining notes are on the crystal's structure and ground state.", "r²SCAN puts the magnetic metals Cr, Fe and Co too low in energy beside many of their compounds, so one that has been made can seem unstable, most of all where that element is among its competing phases."], "caution": "The crystal's structure or ground state is in some doubt; see the notes after the results.", "values": {"anisotropy_constant_MJ_per_m3": 0.038, "anisotropy_energy_meV_per_magnetic_atom": 0.01, "easy_axis": "b", "hard_axis": "a", "direction_is_clear_of_the_k_point_error": true, "spin_magnetisation_T": 0.12, "orbital_moments_μB": {"spins along b": {"Nb1": -0.001, "Nb2": -0.001, "Co2": 0.012, "Co3": 0.029}, "spins along c": {"Nb1": -0.004, "Nb2": -0.002, "Co2": 0.015, "Co3": 0.016}}}, "structure": {"cell": {"a": 3.181, "b": 18.29, "c": 8.842}, "sites": [["Nb", "4c", 0, 0.1985, 0.25], ["Nb", "8f", 0, 0.0808, 0.555], ["Co", "4c", 0, 0.0419, 0.25], ["Co", "4c", 0, 0.3438, 0.25], ["Co", "8f", 0, 0.301, 0.5058], ["B", "4c", 0, 0.4549, 0.25], ["B", "8f", 0, 0.2101, 0.6449], ["B", "8f", 0, 0.3901, 0.6477], ["B", "8f", 0, 0.4845, 0.5933]], "relaxed_in": "r²SCAN", "starting_structure": "a measured one from the Crystallography Open Database"}, "ground_state": {"method": "r²SCAN", "program": "dft", "energy_above_hull_meV_per_atom": 7, "magnetic_order": "ferromagnetic", "kind_of_order_is_decided_in_this_method": false}, "notes_on_the_results": {"notes": ["Spin–orbit coupling is added to the collinear state by second variation. In r²SCAN the spin moments within atomic spheres are Nb1 0.05, Co2 0.46, Co3 0.46 μB.", "The easiest direction is b. Spins along c cost 0.0101 meV per magnetic atom more, and along a, the hardest, 0.0333. The barrier between the first two is K = 0.0376 MJ/m³, to within about 0.0132 from the k-points and how they are summed.", "In meV per magnetic atom, the energy along c less that along b is made of +0.0086 from spin–orbit coupling in second variation with smearing, +0.0028 from removing the smearing and −0.0014 from the dipolar fields between the atoms (without a sample's shape). Half the change in each element's spin–orbit energy is Nb −0.0033, Co +0.0106, B +0.0001. That splits what two elements cause together equally between them, and would add up to the first part if second order were exact.", "Orbital moments are means over a site's atoms, projected on orthogonalised (Löwdin) atomic orbitals, in second variation, and positive where parallel to the atom's spin.", "The anisotropy field 2|K|/M would be 0.76 T and the hardness 1.75, but no field, magnetic hardness or energy product is given as a value where μ₀M is under 0.2 T.", "The dipolar part is summed over the spin density of the run without spin–orbit coupling. It leaves out each atom's field on itself, taking an atom to be all the points that lie nearest to it. With touching spheres as the atoms, it would be −0.0013 meV per magnetic atom, in place of −0.0014.", "In its projected form, r²SCAN sees the spin density only along the direction that is being tested, so a tilt of the spins away from that direction has no exchange field. Symmetry lets the spins cant when they lie along some of these directions. The projected form leaves out the energy of that canting, which can exceed the whole anisotropy, and reverse its sign.", "The finest k-mesh has 1,800 points. The directions' energies are summed on it by tetrahedra, which have no smearing but converge more slowly with the k-mesh. The density, the spin and orbital moments and the elements' shares have a Gaussian smearing of 0.1 eV. The PAW data and the cutoff, of 561 eV, are the defaults of the DFT code.", "The remaining notes are on the crystal's structure and ground state.", "The magnetic order is undecided, since the lowest states are too close to rank with confidence. DFT often gives a metal weak moments that the real one lacks, so this one's may not be real."]}, "run_times": {"this_property": ["r²SCAN single point (28 atoms, 225 k-points, spin-polarised): 44 s on 8 vCPUs (Intel Xeon).", "NumPy and SciPy, dipolar sum over the spin density: 11 s on 8 vCPUs (Intel Xeon).", "r²SCAN single point with force-theorem magnetic anisotropy, continued from the converged state (28 atoms, 225 k-points, 1,800-point k-mesh for the non-self-consistent bands, spin-polarised): 9.1 min on 8 vCPUs (Intel Xeon).", "Together these used 80 vCPU-minutes."]}}